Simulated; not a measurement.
{"formula": "Ti3GaC", "space_group": "Cmmm", "property": "magnetic moments under pressure", "method": {"name": "r²SCAN, from cells of slightly less and more volume with the shape and atoms relaxed, at 0 K", "program": "dft", "known_error": "In our tests of r²SCAN on three strongly magnetic metals, the net moment's fall with pressure was within 12% of the measured one in two of them, but three times too small in YFe₂, and in 29 crystals whose d ln m/d ln V was 1 or more, another meta-GGA found no magnetic order in half, and typically differed by a factor of two in the rest."}, "notes": ["The remaining notes are on the crystal's structure and ground state.", "r²SCAN can give a metal moments that are too large, or that the real one lacks, and can choose the wrong order."], "caution": "The crystal's structure or ground state is in some doubt; see the notes after the results.", "structure": {"cell": {"a": 5.76, "b": 12.153, "c": 4.104}, "sites": [["Ti", "4e", 0.25, 0.25, 0], ["Ti", "4g", 0.25, 0, 0], ["Ti", "4j", 0, 0.1265, 0.5], ["Ga", "4j", 0, 0.3671, 0.5], ["C", "4i", 0, 0.1254, 0]], "relaxed_in": "r²SCAN", "starting_structure": "a calculated one from the Alexandria database"}, "values": {"log_moment_slope_with_log_volume": 1.34, "hydrostatic_bulk_modulus_GPa": 148}, "ground_state": {"method": "r²SCAN", "program": "dft", "energy_above_hull_meV_per_atom": 83, "magnetic_order": "antiferromagnetic"}, "notes_on_the_results": {"notes": ["With 2% less and more volume (steps of 0.02 in ln V), and the shape and atoms relaxed, in the same magnetic order, the pressure changes by +3.08 and −2.83 GPa, which is a bulk modulus of 148 GPa. Each 1% of volume changes a by 0.34%, b by 0.37% and c by 0.29%.", "The integral of the spin density's size, which is 0.14 μB per atom, changes by −2.58% when squeezed and by +2.80% when stretched, so d ln m/d ln V is 1.34.", "The remaining notes are on the crystal's structure and ground state.", "The crystal lies 83 meV per atom above another structure of this formula, one from OQMD in space group Cmcm."]}, "run_times": {"this_property": ["r²SCAN relaxation in a fixed cell, 7 runs (20 atoms, 288 k-points, spin-polarised): from 83 s (2 steps) to 5.5 min (4 steps) on 16 vCPUs (Intel Xeon), summing to 23 min."]}}